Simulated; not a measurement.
{"formula": "Cu2SeBr3", "space_group": "C2/m", "property": "relaxed structure and formation energy", "method": {"name": "r²SCAN+rVV10", "program": "dft", "known_error": "On compounds with a large volume per atom in our tests, it missed measured formation enthalpies by 0.06 eV per atom and volumes by 1.7% on average. Its competing phases and elements may have used any of our builds. Put on one zero, their energies agreed within 0.13 meV per atom in nine of ten, but about one magnetic run in fifty ended in another state."}, "notes": ["The hull is built from a list of measured and predicted phases of these elements, in the same method. Most of those were relaxed by a learned potential and then loosely by DFT, which in a few left the potential's cell as it was.", "In our tests the cohesive energies of 22 transition metals missed by 0.4 eV per atom on average, and a compound carries its elements' errors in proportion.", "The states at the Fermi level are averaged over about 0.1 eV.", "A label such as Cu1 counts that element's sites, in the structure's order.", "The formation energy is relative to fcc Cu, trigonal Se and solid Br₂.", "Our list of phases has no other structure of this formula, so none was compared.", "r²SCAN binds monovalent Cu in halides too weakly against divalent Cu and the metal, by 0.3 to 0.5 eV for each Cu atom in our tests against measurement. So it makes the real CuCl, CuBr and CuI unstable, and halides with less Cu too stable.", "Without a U, r²SCAN+rVV10 can turn an insulating oxide or halide with moments into a metal.", "r²SCAN+rVV10 can give a metal moments that are too large, or that the real one lacks, and can choose the wrong order."], "caution": "Some of these results are doubtful; see the notes after them.", "structure": {"cell": {"a": 13.755, "b": 3.774, "c": 12.564, "beta": 102.98}, "sites": [["Cu", "4i", 0.1425, 0, 0.1148], ["Cu", "4i", 0.2236, 0, 0.4015], ["Se", "4i", 0.4154, 0, 0.9965], ["Br", "4i", 0.0726, 0, 0.2702], ["Br", "4i", 0.1629, 0, 0.5744], ["Br", "4i", 0.3184, 0, 0.1629]], "relaxed_in": "r²SCAN+rVV10", "before_relaxation": {"source": "a calculated one from the Alexandria database", "space_group": "C2/m", "cell": {"a": 13.987, "b": 3.904, "c": 13.637, "beta": 110.45}, "sites": [["Cu", "4i", 0.157, 0, 0.1077], ["Cu", "4i", 0.2384, 0, 0.4111], ["Se", "4i", 0.4147, 0, 0.9971], ["Br", "4i", 0.0983, 0, 0.2518], ["Br", "4i", 0.1505, 0, 0.5459], ["Br", "4i", 0.3373, 0, 0.1554]]}}, "values": {"formation_energy_eV_per_atom": -0.267, "energy_above_hull_meV_per_atom": 90, "cohesive_energy_eV_per_atom": 2.84, "band_gap_eV": 0.0, "states_at_fermi_level_per_eV_per_atom": 0.43, "unenhanced_sommerfeld_coefficient_mJ_per_K2_per_mol_of_atoms": 1.02, "density_g_per_cm3": 4.66, "volume_Å3_per_atom": 26.48, "magnetic_order": "ferromagnetic", "kind_of_order_is_decided_in_this_method": false, "net_moment_μB_per_formula_unit": 0.56, "dimensions_of_bonding": 3, "is_polar": false, "nearest_neighbours_Å": {"Se–Se": 2.31, "Cu–Br": 2.34}, "neighbours": {"Cu1": "2 Br at 2.36 Å and 2 Se at 2.38 Å [CuBr₂Se₂ tetrahedron, angles 105 to 112°]", "Cu2": "4 Br (1 at 2.34, 2 at 2.42 and 1 at 2.50 Å) [CuBr₄, with angles of 101, 102, 103 and 122°]", "Se": "1 Se at 2.31 Å, 2 Cu at 2.38 Å and 1 Br at 2.72 Å", "Br1": "2 Cu at 2.34 and 2.36 Å (97° apart)", "Br2": "3 Cu (2 at 2.42 and 1 at 2.50 Å)", "Br3": "1 Cu at 2.36 Å and 1 Se at 2.72 Å (Cu–Br–Se 117°)"}, "shortest_distances_of_other_pairs_Å": {"Cu–Cu": 3.07}, "lowest_mixture_of_other_formulas": [{"formula": "CuBr2", "space_group": "C2/m", "share_of_atoms": 0.375, "formation_energy_eV_per_atom": -0.422, "structure_is_from": "the Materials Project"}, {"formula": "CuSe2Br", "space_group": "P2_1/c", "share_of_atoms": 0.333, "formation_energy_eV_per_atom": -0.24, "structure_is_from": "the Materials Project"}, {"formula": "Cu3Br4", "space_group": "P-43m", "share_of_atoms": 0.292, "formation_energy_eV_per_atom": -0.405, "structure_is_from": "OQMD"}], "energy_above_that_mixture_meV_per_atom": 90}, "notes_on_the_results": {"notes": ["DFT reaches this structure both by itself and after a learned potential has taken the relaxation's first steps. No distortion of lower symmetry was looked for, except any that an order of spins or orbitals brings, so the crystal may be unstable against one.", "Another state ties with parallel spins, which are shown by convention.", "The crystal's relaxation moved far from the starting structure.", "Through its 2 Br, Cu1 shares a corner with 1 Cu (Cu–Br–Cu 97°). Through its 4 Br, Cu2 shares edges with 2 Cu, and corners with 3 Cu (Cu–Br–Cu 97 to 102°). That count leaves out Se.", "The magnetic order is undecided, since the lowest states are too close to rank with confidence."]}, "run_times": {"relaxation_and_ground_state": ["The learned potential PET-MAD, first guess at the structure, which DFT may not use (12 atoms): 19 s on 4 vCPUs (AMD EPYC).", "r²SCAN+rVV10 single point, 3 runs (12 atoms): from 28 s (96 k-points, light settings) to 45 s (36 k-points, spin-polarised) on 4 vCPUs (Intel Xeon), summing to 1.9 min.", "r²SCAN+rVV10 single point, 17 runs (spin-polarised): from 10 s (12 atoms, 96 k-points, light settings) to 2.2 min (24 atoms, 196 k-points) on 16 vCPUs (Intel Xeon), summing to 11 min.", "r²SCAN+rVV10 relaxation, 3 runs (12 atoms, spin-polarised): from 19 s (60 k-points, 2 steps) to 43 s (120 k-points, 7 steps) on 16 vCPUs (Intel Xeon), summing to 85 s.", "r²SCAN+rVV10 single point, 2 runs (spin-polarised, light settings): 63 s (24 atoms, 48 k-points) and 78 s (12 atoms, 96 k-points) on 16 vCPUs (Intel Xeon).", "r²SCAN+rVV10 single point with band energies (12 atoms, 392 k-points, bands at 236 k-points, spin-polarised): 65 s on 16 vCPUs (Intel Xeon).", "Together these used 4.3 vCPU-hours."]}}